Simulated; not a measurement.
{"property": "adsorption energy", "adsorbate": "SiH4", "adsorbate_name": "silane", "adsorbate_formula": "H4Si", "surface": "a free monolayer of WS₂", "series": ["Adsorption of the hydrides of Si, P, S and Cl on a free monolayer of WS₂, changing the element", "Adsorption of the chlorosilanes on a free monolayer of WS₂, changing the number of Cl", "Adsorption of the methylsilanes on a free monolayer of WS₂, changing the number of methyl groups", "Adsorption of the dimethylaminosilanes on a free monolayer of WS₂, changing the number of amino groups", "Adsorption of the compounds SiX4 on a free monolayer of WS₂, changing the ligands", "Adsorption of the compounds MH4 on a free monolayer of WS₂, changing the central atom M", "Adsorption of SiH4 on layered materials, changing the material"], "definition": "The energy of the slab with one adsorbate, less those of the relaxed clean slab and the free adsorbate, so that a negative one means binding. It has no zero-point, thermal or spin–orbit term.", "method": "Plane-wave PAW DFT, with a dipole correction and Gaussian smearing of 0.01 eV, extrapolated to none. r²SCAN+rVV10 relaxed the slabs at a cutoff of 570 eV with a shifted 2×2 mesh. rev-vdW-DF2, RPBE-D3, HSE06-D3 and ωB97M-V are self-consistent single points on those structures, at 510 eV (570 for ωB97M-V). D3 is the dftd3 library's, with zero damping for RPBE and Becke–Johnson damping for HSE06. The free adsorbate is in a box, at Γ. The DFT code's cutoffs are the middle of a smooth edge, and its single points have its search for lower electronic states. The slab's runs have no spin, and that with the adsorbate was tested for a magnetic state.", "slab": "The sheet has the bulk crystal's lattice, and one atom is held so that it can't drift. Its cell has 32 S and 16 W, and one adsorbate on one side, which is 0.72 per nm².", "search": "The learned potential PET-MAD with D3 proposed poses from 80 starts and 48 further moves. DFT took a few steps in 10 trials, and went on to relax 4. The search was for the whole molecule, and didn't look for its reactions, whose products may lie much lower. Starts were put in contact, so a barrier may lie between the gas and a structure here.", "known_errors": "Against 9 measured energies of hydrocarbons, N₂ and CO on graphite or graphene, r²SCAN+rVV10 passed our check. It missed them by 0.01 eV on average (3% of their mean), and changes between like cases by 0.02 eV (7%). The other methods' errors in the energies were 6% in rev-vdW-DF2 and 6% in RPBE-D3. None of those adsorbates had Si, so this case counts as unchecked. In 76 adsorptions of molecules on silicon and, less often, its oxide and nitride, mostly weak ones, the mean differences from our values corrected to CCSD(T) were 8% (0.05 eV) for r²SCAN+rVV10, 10% for rev-vdW-DF2, 12% for ωB97M-V, 15% for RPBE-D3 and 17% for HSE06-D3. In 70 random cases, two searches that were at least as thorough as this one differed by over 0.05 eV in five (by up to 1.2 eV, or about 50%), and in a sixth only one of them found a minimum with the molecule whole. So a lower structure is missed in a few per cent or more. In 25 cases, 1.3 to 2 times the area moved the energy by 0.02 eV on average (1%), and 0.19 at most. In 27 cases on nine crystalline faces, a slab half as thick again moved it by 0.01 eV on average (1%) and 0.08 at most, but on rutile TiO₂(110) the thickness moved it by up to 0.3 eV (12%).", "adsorption_energy_eV": {"r²SCAN+rVV10": -0.18, "rev-vdW-DF2": -0.19, "RPBE-D3": -0.22, "HSE06-D3": -0.32, "ωB97M-V": -0.23}, "agreement": "The 5 functionals agree on the sign. They span 0.14 eV, or 78% of r²SCAN+rVV10's value.", "in_r²SCAN+rVV10": {"geometry": {"about": "A bond here is a distance within 0.4 Å of the sum of two covalent radii, or 0.3 Å with H.", "binding": "No atom of it is within bonding distance of the surface, and it has no ordinary hydrogen bond.", "pair_that_comes_nearest_to_a_bond_ang": {"adsorbate Si to surface S": 3.46}, "height_of_its_lowest_Si_over_the_outermost_S_ang": 3.45, "its_most_changed_bonds_free_and_adsorbed_ang": {"Si–H": [[1.481, 1.483], [1.481, 1.483], [1.481, 1.483], [1.481, 1.483]]}, "largest_move_in_the_slab_but_for_H_ang": {"S": 0.01}, "shortest_distance_to_its_periodic_images_ang": 10.26}, "parts_of_the_energy_eV": {"straining_the_slab": 0.0, "straining_the_adsorbate": 0.0, "joining_the_two_in_those_shapes": -0.18}, "rVV10's_term_within_the_whole_eV": -0.13, "bader_charges_e": {"net_on_the_adsorbate's_atoms": 0.0}, "dipole_of_the_free_adsorbate_debye": 0.0, "shift_of_the_vacuum_level_on_adsorption_eV": 0.0, "vibrations": {"about": "Harmonic and unscaled. The slab is fixed. Modes against the surface are rough, and those under 100 cm⁻¹ aren't listed.", "free_per_cm": [2243, 2243, 2242, 2233, 977, 977, 908, 907, 907], "adsorbed_per_cm": [2231, 2229, 2229, 2220, 971, 971, 902, 901, 897, 190, 188], "change_of_zero_point_energy_on_adsorption_eV": 0.03}, "structure": {"about": "In Å, from the slab's nearest atom, with z along the outward normal.", "cell_ang": [[12.682, 0.0, 0.0], [-6.341, 10.983, 0.0], [0.0, 0.0, 20.0]], "adsorbate": ["Si 0.05 -0.02 3.46", "H 1.24 0.71 2.95", "H 0.08 -0.04 4.94", "H 0.07 -1.42 2.95", "H -1.18 0.66 2.99"], "nearest_atoms_of_the_slab": ["S 0.00 0.00 0.00", "S 1.58 -2.75 0.01", "S 3.17 0.00 0.01", "S 1.58 2.75 0.01", "S -1.58 -2.75 0.01", "S -3.17 0.00 0.01", "S -1.58 2.75 0.01", "W 1.59 0.92 -1.55", "W 0.00 -1.83 -1.55", "W -1.59 0.92 -1.55"]}}, "orbital_levels_from_the_vacuum_eV": {"about": "A thin slab's edges differ from a thick crystal's, and may be those of either face. An empty level within 1.2 eV of the vacuum is left out.", "r²SCAN+rVV10": {"clean_slab_over_the_whole_zone": {"highest_filled": -5.95, "lowest_empty": -3.98}, "free_adsorbate": {"highest_filled": -8.83}, "clean_slab_on_the_mesh": {"highest_filled": -6.01, "lowest_empty": -3.9}, "with_the_adsorbate_on_the_mesh": {"highest_filled": -6.0, "lowest_empty": -3.9, "shares_of_those_on_the_adsorbate": [0.01, 0.0]}}, "HSE06": {"clean_slab_over_the_whole_zone": {"highest_filled": -6.12, "lowest_empty": -3.79}, "free_adsorbate": {"highest_filled": -9.45}, "clean_slab_on_the_mesh": {"highest_filled": -6.19, "lowest_empty": -3.69}, "with_the_adsorbate_on_the_mesh": {"highest_filled": -6.2, "lowest_empty": -3.7, "shares_of_those_on_the_adsorbate": [0.0, 0.0]}}}, "runs_below": "They are those on the slab with its adsorbate, and any that ran out of memory. The references' had like inputs, and are left out with their warnings. The first steps were stopped after six on purpose, which the DFT code can call a failure.", "run_times": ["search for poses with the learned potential PET-MAD-S 1.6.0 and D3 (53 atoms): 506 s on 16 vCPUs (AMD EPYC).", "r²SCAN+rVV10 first steps from several poses in the DFT code, 3 runs (53 atoms): 108 to 254 s each on 8 vCPUs (AMD EPYC).", "r²SCAN+rVV10 relaxation, 2 runs (53 atoms): 37 s each on 8 vCPUs (AMD EPYC).", "r²SCAN+rVV10 forces at displaced structures, for vibrations, in the DFT code (53 atoms): 922 s on 8 vCPUs (AMD EPYC).", "r²SCAN+rVV10 single point, 2 runs (53 atoms): 241 to 256 s each on 8 vCPUs (AMD EPYC).", "rev-vdW-DF2 and RPBE single points (53 atoms): 34 s on 8 vCPUs (AMD EPYC).", "HSE06 single point (53 atoms): 14 s on one H200.", "ωB97M-V single point (53 atoms): 29 s on one H200."]}